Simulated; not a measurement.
{"formula": "BaGaAlTe4", "space_group": "P4/nbm", "property": "large polarons", "method": {"name": "r²SCAN+rVV10, by Fröhlich's model and Feynman's solution of it, from the band masses, the Born charges and the vibrations at Γ, with the response to a field in r²SCAN", "program": "dft", "known_error": "In our tests on six simple semiconductors and halides, the electrons' coupling lay within 20% of the value that follows from measurements in five (listed by Devreese, arXiv:cond-mat/0004497) and was half of it in CuCl (whose measured phonon we took from memory), and holes, edges of d or f bands and compounds of Pb, Bi or Po weren't tested."}, "notes": ["Spin–orbit coupling is left out. Where an edge is made of the levels of Te, other than s levels, it can change that carrier's mass severalfold, and the other values change with the mass.", "Masses are in electron masses, at the polar phonons' energy from each band edge, and α is the Fröhlich coupling. The model leaves out short-range forces, which can trap a carrier whatever its α.", "Here k is in the reciprocal vectors of the cell that is given.", "The remaining notes are on the crystal's structure and ground state.", "The gap in r²SCAN+rVV10 is typically 20 to 30% too narrow, by our tests.", "With spin–orbit coupling a gap in r²SCAN+rVV10 is usually too narrow, so it needn't be nearer the real one than the gap without."], "caution": "Some of these results are doubtful; see the notes after them.", "structure": {"origin_choice": 2, "cell": {"a": 8.511, "c": 6.724}, "sites": [["Ba", "2a", 0.25, 0.25, 0], ["Ga", "2c", 0.75, 0.25, 0], ["Al", "2d", 0.75, 0.25, 0.5], ["Te", "8m", 0.0812, 0.9188, 0.2525]], "relaxed_in": "r²SCAN+rVV10", "starting_structure": "a calculated one, made by putting other elements into a structure from the Materials Project or the Crystallography Open Database and relaxing it with the learned potential PET-OMat"}, "values": {"electron_frohlich_coupling": 0.648, "electron_polaron_binding_meV": 14, "electron_polaron_mass_m_e": 0.3, "hole_frohlich_coupling": null, "hole_polaron_binding_meV": null, "hole_polaron_mass_m_e": null, "mean_longitudinal_polar_phonon_meV": 21}, "ground_state": {"method": "r²SCAN+rVV10", "program": "dft", "energy_above_hull_meV_per_atom": 0, "magnetic_order": "none"}, "notes_on_the_results": {"notes": ["ε∞ is 6.85 and ε₀ is 10.2, and 1/ε∞ − 1/ε₀, as a mean over directions, is 0.0477. The longitudinal polar modes that screen most lie between 10 and 43 meV. One mean stands for them only roughly.", "Electrons, at Γ: the conductivity mass is 0.27, and α uses ⟨√m⟩² = 0.27. Summed over the polar modes, α is 0.65, and with a mean phonon of 21 meV the length √(ħ/2mω) is 25.6 Å. The polaron is bound by 14.0 meV, and its mass is 0.30.", "Holes, at Γ: the conductivity mass is 0.53, and α uses ⟨√m⟩² = 0.56. Summed over the polar modes, α is 0.96, and with a mean phonon of 21 meV the length √(ħ/2mω) is 18.0 Å. The polaron is bound by 20.2 meV, and its mass is 0.67. With the band's anisotropy, the coupling is taken to add to the polaron's mass as α = 1.26 would in a round band. By direction and band, the masses run from about 0.13 to 1.0 or more, so one mass stands for them only roughly. None of these numbers for the holes counts as a value, since in r²SCAN+rVV10 another valley at a point near k = (0.26, 0.26, 0), or a flat stretch of the band, lies within 0.05 eV of their edge, and the model leaves that out.", "With so narrow a calculated gap, ε∞ and a light band's mass can be far off, and the polarons' values with them."]}, "run_times": {"this_property": ["r²SCAN+rVV10 finite-difference Γ-point phonons with their ground state (14 atoms, 54 k-points): 73 s on 16 vCPUs (AMD EPYC).", "r²SCAN DFPT permittivity and Born charges with their ground state (14 atoms, 54 k-points, further k-points of its own for the field's response): 64 s on 16 vCPUs (AMD EPYC).", "r²SCAN+rVV10 single point with band energies (14 atoms, 24 k-points, bands at 49 k-points): 13 s on 16 vCPUs (AMD EPYC).", "r²SCAN+rVV10 single point with band energies (14 atoms, 24 k-points, bands at 8 k-points): 14 s on 4 vCPUs (AMD EPYC).", "Together these used 41 vCPU-minutes."]}}